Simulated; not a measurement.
{"formula": "BaMn2Ru4O11", "space_group": "C2/c", "property": "relaxed structure and formation energy", "method": {"name": "r²SCAN+U (U = 1.7 eV on Mn)", "program": "dft", "known_error": "On oxides and halides with a U in our tests, it missed measured formation enthalpies by 0.03 eV per atom and volumes by 1% on average. Its competing phases and elements may have used any of our builds. Put on one zero, their energies agreed within 0.13 meV per atom in nine of ten, but about one magnetic run in fifty ended in another state."}, "notes": ["A learned potential took the relaxation's first steps, and DFT finished it. No distortion of lower symmetry was looked for, except any that an order of spins or orbitals brings, so the crystal may be unstable against one.", "The hull is built from a list of measured and predicted phases of these elements, in the same method. Most of those were relaxed by a learned potential and then loosely by DFT, which in a few left the potential's cell as it was.", "The energies of the metals with a U, and of O₂, F₂ and Cl₂, each have a shift that is fitted to measured formation enthalpies.", "The states at the Fermi level are averaged over about 0.1 eV.", "A label such as Mn1 counts that element's sites, in the structure's order.", "The formation energy is relative to bcc Ba, Mn's fitted energy, hcp Ru and O₂'s fitted energy.", "The calculation leaves out spin–orbit coupling, which is strong on Ru, and can change or remove the moments, and with them the order and any gap.", "r²SCAN+U can choose the wrong magnetic order, or give one to a crystal that really has none."], "caution": "Some of these results are doubtful; see the notes after them.", "values": {"formation_energy_eV_per_atom": -1.695, "energy_above_hull_meV_per_atom": 4, "band_gap_eV": 0.0, "states_at_fermi_level_per_eV_per_atom": 0.29, "unenhanced_sommerfeld_coefficient_mJ_per_K2_per_mol_of_atoms": 0.7, "density_g_per_cm3": 6.64, "volume_Å3_per_atom": 11.5, "magnetic_order": "ferrimagnetic", "kind_of_order_is_decided_in_this_method": false, "net_moment_μB_per_formula_unit": 2.0, "dimensions_of_bonding": 3, "is_polar": false, "nearest_neighbours_Å": {"Mn–O": 1.94, "Ru–O": 1.96, "Ba–O": 2.83}, "neighbours": {"Ba": "12 O at 2.83 to 3.00 Å [BaO₁₂ anticuboctahedron]", "Mn1": "6 O (2 at 2.01 and 4 at 2.03 Å) [MnO₆ octahedron, angles 85 to 95°]", "Mn2": "5 O (3 at 1.94 and 2 at 2.29 Å) [MnO₅ trigonal bipyramid]", "Ru1 and Ru2": "6 O at 2.01 to 2.05 Å [RuO₆ octahedron, angles 85 to 95°]", "Ru3": "6 O at 1.96 to 2.03 Å [RuO₆ octahedron, angles 79 to 101°]", "O1 and O4": "1 Mn at 1.94 Å, 2 Ru at 2.02 to 2.03 Å and 2 Ba at 2.95 to 3.00 Å", "O2 and O5": "2 Ru at 1.96 to 2.02 Å, 1 Mn at 2.03 Å and 1 Ba at 2.83 to 2.85 Å", "O3": "2 Mn at 2.01 and 2.29 Å and 2 Ru at 2.04 and 2.05 Å", "O6": "3 Ru (1 at 2.00, 1 at 2.01 and 1 at 2.03 Å) and 1 Ba at 2.85 Å"}, "shortest_distances_of_other_pairs_Å": {"Ru–Ru": 2.74, "Mn–Ru": 2.96, "Ba–Mn": 3.41, "Ba–Ru": 3.66, "Mn–Mn": 3.79}, "lowest_mixture_of_other_formulas": [{"formula": "RuO2", "space_group": "P4_2/mnm", "share_of_atoms": 0.444, "formation_energy_eV_per_atom": -1.292, "structure_is_from": "the Materials Project"}, {"formula": "BaRuO3", "space_group": "P6_3/mmc", "share_of_atoms": 0.278, "formation_energy_eV_per_atom": -2.126, "structure_is_from": "the Materials Project"}, {"formula": "Mn3O4", "space_group": "I4_1/amd", "share_of_atoms": 0.259, "formation_energy_eV_per_atom": -2.061}, {"formula": "Ru", "share_of_atoms": 0.018}], "energy_above_that_mixture_meV_per_atom": 4}, "structure": {"cell": {"a": 5.977, "b": 10.226, "c": 13.542, "beta": 89.6}, "sites": [["Ba", "4e", 0, 0.8341, 0.25], ["Mn", "4c", 0.25, 0.25, 0], ["Mn", "4e", 0, 0.1671, 0.25], ["Ru", "4a", 0, 0, 0], ["Ru", "4d", 0.25, 0.25, 0.5], ["Ru", "8f", 0.0027, 0.4981, 0.6488], ["O", "4e", 0, 0.3569, 0.25], ["O", "8f", 0.0006, 0.3288, 0.5813], ["O", "8f", -0.0024, 0.1688, 0.4192], ["O", "8f", 0.2159, 0.4252, 0.7511], ["O", "8f", 0.2444, 0.0835, 0.9189], ["O", "8f", 0.2542, 0.4158, 0.4198]], "relaxed_in": "r²SCAN+U (U = 1.7 eV on Mn)", "before_relaxation": {"source": "a calculated one from the Materials Project", "space_group": "C2/c", "cell": {"a": 6.066, "b": 10.434, "c": 13.587, "beta": 90.05}, "sites": [["Ba", "4e", 0, 0.8324, 0.25], ["Mn", "4c", 0.25, 0.25, 0], ["Mn", "4e", 0, 0.1657, 0.25], ["Ru", "4a", 0, 0, 0], ["Ru", "4d", 0.25, 0.25, 0.5], ["Ru", "8f", 0.0057, 0.499, 0.6486], ["O", "4e", 0, 0.3553, 0.25], ["O", "8f", 0.0088, 0.3298, 0.5799], ["O", "8f", 0.0129, 0.1626, 0.4145], ["O", "8f", 0.2144, 0.4279, 0.7525], ["O", "8f", 0.2396, 0.082, 0.9196], ["O", "8f", 0.2497, 0.4161, 0.4214]]}}, "notes_on_the_results": {"notes": ["Through its 12 O, Ba shares faces with 6 Ru, edges with 5 Mn and 4 Ru, and corners with 6 Ba. Through its 6 O, Mn1 shares edges with 2 Ba and 4 Ru, and corners with 2 Mn (Mn–O–Mn 123°) and 4 Ru. Through its 5 O, Mn2 shares edges with 3 Ba, and corners with 2 Mn (Mn–O–Mn 123°) and 10 Ru. Through their 6 O, Ru1 and Ru2 each share edges with 2 Ba, 2 Mn and 2 Ru, and corners with 2 Mn and 4 Ru (Ru–O–Ru 127 to 129°). Through its 6 O, Ru3 shares faces with 3 Ba and 1 Ru, and corners with 5 Mn and 4 Ru (Ru–O–Ru 127 to 129°).", "No other structure of this formula was found to lie lower.", "Occupations of the d shells' natural orbitals, out of 1 for each spin, with U = 1.7 eV on Mn: Mn1, majority 0.99 × 3, 0.83, 0.73 and minority 0.18 × 2, 0.07, 0.06, 0.05; Mn2, majority 0.99 × 2, 0.95, 0.94 × 2 and minority 0.11 × 2, 0.10, 0.03 × 2.", "The electrons with a U may settle in several states, and this is the lowest that a search found in this cell.", "The crystal comes out as a metal with its U, which suits insulators: a U favours moments, and an order of charges or orbitals that would open a gap can be missed."]}, "run_times": {"relaxation_and_ground_state": ["The learned potential PET-OMat, first guess at the structure, which DFT may not use (36 atoms): 14 s on 4 vCPUs (Intel Xeon).", "r²SCAN+U single point, 3 runs (36 atoms, spin-polarised): from 21 s to 29 s (both of those: 12 k-points, light settings) on 4 vCPUs (AMD EPYC), summing to 74 s.", "r²SCAN+U single point, 58 runs (spin-polarised): from 19 s to 1.9 min (both of those: 36 atoms, 75 k-points, light settings) on 16 vCPUs (AMD EPYC), summing to 47 min.", "r²SCAN+U search for the lowest filling of the orbitals, 2 runs (36 atoms, 9 k-points, spin-polarised, light settings): 39 s to 1.9 min each on 4 vCPUs.", "r²SCAN+U single point, 9 runs (36 atoms, spin-polarised): from 67 s to 8.5 min (both of those: 75 k-points, light settings) on 16 vCPUs, summing to 34 min.", "r²SCAN+U single point, 8 runs (36 atoms, 75 k-points, spin-polarised, light settings): 4.3 to 9.1 min each on 32 vCPUs (AMD EPYC), summing to 59 min.", "r²SCAN+U relaxation, 3 runs (36 atoms, spin-polarised): from 74 s (96 k-points, 7 steps) to 1.8 min (120 k-points, 11 steps) on 16 vCPUs (AMD EPYC), summing to 4.4 min.", "r²SCAN+U single point, with its SCF unconverged, 8 runs (36 atoms, 75 k-points, spin-polarised, light settings): 4.2 to 9.1 min each on 16 vCPUs, summing to 49 min.", "r²SCAN+U single point with band energies, 2 runs (36 atoms, 252 k-points, spin-polarised): 87 s (bands at 5 k-points) and 2.7 min (bands at 164 k-points) on 16 vCPUs (AMD EPYC).", "Together these used 69 vCPU-hours."]}}